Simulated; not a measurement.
{"formula": "Nb3VO8", "space_group": "Cm", "property": "relaxed structure and formation energy", "method": {"name": "r²SCAN+U (U = 1 eV on V)", "program": "dft", "known_error": "On oxides and halides with a U in our tests, it missed measured formation enthalpies by 0.03 eV per atom and volumes by 1% on average. Its competing phases and elements may have used any of our builds. Put on one zero, their energies agreed within 0.13 meV per atom in nine of ten, but about one magnetic run in fifty ended in another state."}, "notes": ["A learned potential took the relaxation's first steps, and DFT finished it. No distortion of lower symmetry was looked for, except any that an order of spins or orbitals brings, so the crystal may be unstable against one.", "The hull is built from a list of measured and predicted phases of these elements, in the same method. Most of those were relaxed by a learned potential and then loosely by DFT, which in a few left the potential's cell as it was.", "The energies of the metals with a U, and of O₂, F₂ and Cl₂, each have a shift that is fitted to measured formation enthalpies.", "The states at the Fermi level are averaged over about 0.1 eV.", "A label such as Nb1 counts that element's sites, in the structure's order.", "The formation energy is relative to bcc Nb, V's fitted energy and O₂'s fitted energy.", "Our list of phases has no other structure of this formula, so none was compared.", "r²SCAN+U can choose the wrong magnetic order, or give one to a crystal that really has none."], "caution": "Some of these results are doubtful; see the notes after them.", "values": {"formation_energy_eV_per_atom": -2.825, "energy_above_hull_meV_per_atom": 54, "band_gap_eV": 0.0, "states_at_fermi_level_per_eV_per_atom": 0.17, "unenhanced_sommerfeld_coefficient_mJ_per_K2_per_mol_of_atoms": 0.4, "density_g_per_cm3": 4.76, "volume_Å3_per_atom": 13.31, "magnetic_order": "ferromagnetic", "kind_of_order_is_decided_in_this_method": true, "net_moment_μB_per_formula_unit": 3.01, "dimensions_of_bonding": 3, "is_polar": true, "nearest_neighbours_Å": {"Nb–O": 1.78, "V–O": 1.97}, "neighbours": {"Nb1, Nb2 and Nb3": "6 O at 1.78 to 2.29 Å [NbO₆ octahedron, uneven bonds, angles 72 to 107°]", "V": "6 O at 1.97 to 2.26 Å [VO₆ octahedron, uneven bonds, angles 78 to 102°]", "O1": "2 Nb at 1.87 and 1.94 Å (171° apart)", "O2": "2 V at 2.07 Å and 2 Nb at 2.08 and 2.15 Å", "O3": "3 Nb (2 at 2.03 and 1 at 2.09 Å)", "O4": "2 Nb at 2.02 Å and 1 V at 2.11 Å", "O5": "3 Nb (2 at 2.03 and 1 at 2.16 Å) and 1 V at 2.26 Å", "O6": "1 Nb at 1.78 Å and 1 V at 1.97 Å (Nb–O–V 172°)", "O7": "2 Nb at 1.85 and 2.29 Å and 1 V at 2.05 Å", "O8": "3 Nb (1 at 1.96, 1 at 1.98 and 1 at 2.29 Å, the nearest two 153° apart)"}, "shortest_distances_of_other_pairs_Å": {"Nb–Nb": 3.11, "Nb–V": 3.15, "V–V": 3.98}, "lowest_mixture_of_other_formulas": [{"formula": "Nb2VO6", "space_group": "P2_1/c", "share_of_atoms": 0.75, "formation_energy_eV_per_atom": -2.875, "structure_is_from": "our own calculations"}, {"formula": "NbO2", "space_group": "I4_1/a", "share_of_atoms": 0.25, "formation_energy_eV_per_atom": -2.891, "structure_is_from": "the Materials Project"}], "energy_above_that_mixture_meV_per_atom": 54}, "structure": {"cell": {"a": 12.444, "b": 3.979, "c": 6.74, "beta": 106.75}, "sites": [["Nb", "2a", 0, 0, 0], ["Nb", "2a", 0.1028, 0, 0.5874], ["Nb", "2a", 0.791, 0, 0.5633], ["V", "2a", 0.6941, 0, 0.9842], ["O", "2a", 0.0404, 0, 0.2999], ["O", "2a", 0.1501, 0, 0.9208], ["O", "2a", 0.2735, 0, 0.607], ["O", "2a", 0.5262, 0, 0.9958], ["O", "2a", 0.6324, 0, 0.6347], ["O", "2a", 0.7554, 0, 0.2881], ["O", "2a", 0.8448, 0, 0.9182], ["O", "2a", 0.9555, 0, 0.6456]], "relaxed_in": "r²SCAN+U (U = 1 eV on V)", "before_relaxation": {"source": "a calculated one from the Alexandria database", "space_group": "Cm", "cell": {"a": 12.641, "b": 4.034, "c": 6.857, "beta": 106.77}, "sites": [["Nb", "2a", 0, 0, 0], ["Nb", "2a", 0.1015, 0, 0.5857], ["Nb", "2a", 0.7906, 0, 0.5619], ["V", "2a", 0.694, 0, 0.9822], ["O", "2a", 0.0398, 0, 0.2983], ["O", "2a", 0.1488, 0, 0.9176], ["O", "2a", 0.2718, 0, 0.6043], ["O", "2a", 0.526, 0, 0.996], ["O", "2a", 0.632, 0, 0.6318], ["O", "2a", 0.7563, 0, 0.2878], ["O", "2a", 0.8452, 0, 0.9166], ["O", "2a", 0.9546, 0, 0.6421]]}}, "notes_on_the_results": {"notes": ["Through its 6 O, Nb1 shares edges with 2 Nb and 2 V, and corners with 3 Nb (Nb–O–Nb 161 to 171°) and 1 V. Through its 6 O, Nb2 shares edges with 3 Nb and 2 V, and corners with 4 Nb (Nb–O–Nb 153 to 171°). Through its 6 O, Nb3 shares edges with 3 Nb and 1 V, and corners with 3 Nb (Nb–O–Nb 153 to 157°) and 1 V. Through its 6 O, V shares edges with 5 Nb, and corners with 2 Nb and 2 V (V–O–V 147°).", "The relaxed crystal is itself among the listed phases, one from Alexandria.", "Occupations of the d shells' natural orbitals, out of 1 for each spin, with U = 1 eV on V: V, majority 0.93 × 2, 0.81, 0.18, 0.17 and minority 0.15, 0.14, 0.06, 0.05 × 2.", "The electrons with a U may settle in several states, and this is the lowest that a search found in this cell.", "The crystal comes out as a metal with its U, which suits insulators: a U favours moments, and an order of charges or orbitals that would open a gap can be missed."]}, "run_times": {"relaxation_and_ground_state": ["The learned potential PET-OMat, first guess at the structure, which DFT may not use (12 atoms): 10 s on 4 vCPUs (AMD EPYC).", "r²SCAN+U single point, 6 runs: from 13 s (12 atoms, 72 k-points, spin-polarised) to 68 s (12 atoms, 640 k-points, spin-polarised) on 4 vCPUs, summing to 2.8 min.", "r²SCAN+U single point, 18 runs (spin-polarised): from 9 s (12 atoms, 192 k-points, light settings) to 2.0 min (24 atoms, 280 k-points) on 16 vCPUs (AMD EPYC), summing to 11 min.", "r²SCAN+U search for the lowest filling of the orbitals, 2 runs (spin-polarised, light settings): 29 s (24 atoms, 12 k-points) and 32 s (12 atoms, 16 k-points) on 4 vCPUs.", "r²SCAN+U relaxation (12 atoms, 240 k-points, spin-polarised, 6 steps): 5 s on one H100 GPU.", "r²SCAN+U relaxation, 5 runs (spin-polarised): from 30 s (12 atoms, 240 k-points, 5 steps) to 98 s (24 atoms, 140 k-points, 7 steps) on 16 vCPUs (AMD EPYC), summing to 5.2 min.", "r²SCAN+U single point with band energies (12 atoms, 630 k-points, bands at 734 k-points, spin-polarised): 95 s on 16 vCPUs (AMD EPYC).", "Together these used 5.1 vCPU-hours and 5 s of an H100."]}}